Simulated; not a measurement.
{"formula": "BeSe", "space_group": "P-3m1", "property": "effective masses", "method": {"name": "r²SCAN+rVV10 without spin–orbit coupling or phonons, as the bare bands' conductivity masses, averaged over each edge's carriers at 300 K", "program": "The DFT code and BoltzTraP2 26.3.1", "known_error": "In our tests against HSE06 with spin–orbit coupling, r²SCAN's mean masses were 8% off for the electrons of 12 semiconductors and 13% off for the holes of nine, which were mostly too light."}, "notes": ["A carrier's mass is the harmonic mean over directions.", "The distance to the next band is the least at one k-point, among the states within 0.1 eV of the edge.", "Spin–orbit coupling splits a degenerate valence top, and can make the holes' density-of-states mass lighter.", "The remaining notes are on the crystal's structure and ground state.", "The gap in r²SCAN+rVV10 is typically 20 to 30% too narrow, by our tests."], "values": {"electron_mass_mₑ": 0.46, "electron_masses_by_direction_mₑ": {"in the ab plane": 0.33, "along c": 2.5}, "electron_density_of_states_mass_mₑ": 1.8, "effective_density_of_conduction_states_at_300_K_per_cm3": 5.8e+19, "conduction_bottom_at": "L", "distance_to_the_next_conduction_band_eV": 1.28, "hole_mass_mₑ": 0.9, "hole_masses_by_direction_mₑ": {"in the ab plane": 0.65, "along c": 4.3}, "hole_density_of_states_mass_mₑ": 1.9, "effective_density_of_valence_states_at_300_K_per_cm3": 6.7e+19, "valence_top_at": "Γ", "distance_to_the_next_valence_band_eV": 0.0}, "structure": {"cell": {"a": 3.644, "c": 6.414}, "sites": [["Be", "2d", "1/3", "2/3", 0.124], ["Se", "2d", "1/3", "2/3", 0.7634]], "relaxed_in": "r²SCAN+rVV10", "starting_structure": "a calculated one from the Alexandria database"}, "ground_state": {"method": "r²SCAN+rVV10", "program": "dft", "energy_above_hull_meV_per_atom": 110, "magnetic_order": "none"}, "notes_on_the_results": {"notes": ["Two bands meet at the valence top, to within 5 meV.", "The remaining notes are on the crystal's structure and ground state.", "The crystal's relaxation began in space group C2/m with 4 atoms in the primitive cell, and ended within 0.03 Å of the higher symmetry of space group P-3m1.", "The crystal lies 110 meV per atom above another structure of this formula, one from the Materials Project in space group F-43m."]}, "run_times": {"this_property": ["r²SCAN+rVV10 single point with band energies, 5 runs (4 atoms, 120 k-points): from 6 s (bands at 204 k-points) to 8 s (bands at 320 k-points) on 4 vCPUs (AMD EPYC), summing to 36 s.", "BoltzTraP2, band interpolation and Boltzmann transport (4 atoms, 4 bands, 730 irreducible k-points): 16 s on 4 vCPUs (AMD EPYC).", "Together these used 3.5 vCPU-minutes."]}}